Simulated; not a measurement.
{"formula": "Ti5Zn2Al", "space_group": "I4/mmm", "property": "electron–phonon coupling and superconductivity", "method": {"name": "An attempt at harmonic phonons and their coupling to the electrons by linear response in r²SCAN, without spin–orbit coupling, and then at the isotropic Eliashberg equations, with an assumed μ* of 0.13, the conventional value (arXiv:cond-mat/9604124), which we take at the phonons' root mean square energy", "program": "dft", "known_error": "In our tests on 39 superconductors it gave 0.3 to 5.5 times the measured transition temperature, and typically 1.3 times, on 20 its λ was typically 1.5 times the value inferred from experiment, and a few metals that hardly superconduct, or don't, got transitions of up to 12 K."}, "notes": ["Spin fluctuations are left out, and if they are strong here they would lower the transition, or remove it.", "The remaining notes are on the crystal's structure and ground state.", "r²SCAN can give a metal moments that are too large, or that the real one lacks, and can choose the wrong order."], "caution": "Some of these results are doubtful; see the notes after them.", "values": {"electron_phonon_coupling_lambda": null, "superconducting_temperature_K": null}, "structure": {"cell": {"a": 4, "c": 16.051}, "sites": [["Ti", "2a", 0, 0, 0], ["Ti", "8g", 0, 0.5, 0.1286], ["Zn", "4e", 0, 0, 0.2502], ["Al", "2b", 0, 0, 0.5]], "relaxed_in": "r²SCAN", "starting_structure": "a calculated one from the Alexandria database"}, "ground_state": {"method": "r²SCAN", "program": "dft", "energy_above_hull_meV_per_atom": 13, "magnetic_order": "ferrimagnetic", "kind_of_order_is_decided_in_this_method": false}, "notes_on_the_results": {"notes": ["No value is given. The ground state has moments, which a run in PBEsol didn't keep, and this calculation is of the crystal without them.", "The run's numbers follow all the same. They may be far off.", "The DFT code relaxed the crystal again in r²SCAN, where its volume is 1.0% smaller. Linear response gave its harmonic phonons and their coupling to the electrons, on a mesh that stands for a supercell 12 Å wide. The electrons' smearing of 0.4 eV, with which the phonons were calculated, can hide a weak charge-density wave. For the sums over the Fermi surface, the phonons and their coupling were interpolated onto a much denser mesh.", "Coupling: λ = 0.42, with 0.93 states per eV per atom at r²SCAN's Fermi level. The phonons that couple have a logarithmic mean of 21.2 meV and a root mean square of 24.0 meV, so λ⟨ω²⟩ = 242 meV². That product goes inversely as the mass of the atoms that move, so it weighs light atoms most, and compares the strength of scattering only between crystals of like masses. The highest phonon is 40.2 meV.", "Phonons under 23.3 meV give half of λ. By wavevector, the 46% of the zone that couples most strongly gives half. The three lowest of the 24 branches give 20%. By the atoms that move, Ti gives 0.28, Zn gives 0.11 and Al gives 0.03.", "Transition: the isotropic Eliashberg equations give 0.53 K with an assumed repulsion of μ* = 0.13 at the phonons' root mean square energy, 1.2 K with 0.10 and 0.19 K with 0.16. McMillan's formula gives 0.62 K, and Allen and Dynes's 0.63 K.", "The anisotropic equations, which let the gap vary over the Fermi surface as it can in a clean crystal, and follow the density of states away from the Fermi level, give 0.60 K. At a quarter of that temperature, the middle 90% of the states at the Fermi level have gaps of 0.069 to 0.111 meV, a spread of 49% of their mean. With a transition under 1 K, that spread is unsure, and isn't among the values.", "The coupling makes the electrons 1 + λ = 1.42 times as heavy, and with that their heat capacity over the temperature is γ = 24.84 mJ/(mol K²) per formula unit. The bands alone give a plasma energy of E = 3.6 eV and a Fermi speed of v = 0.29 × 10⁶ m/s, in the mean over directions. Without defects, the London penetration depth is then ħc√(1 + λ)/E = 65 nm. Mitrović's fit gives a superconducting gap of Δ = 0.0813 meV for the isotropic transition, and so a coherence length of ħv/(πΔ(1 + λ)) = 530 nm.", "With an eighth of the points on the mesh for the Fermi surface, λ comes out within 1%, and the transition within 0.1 K. The density of states on the mesh for the Fermi surface is 4% below the converged one, so λ is probably about as much too low. The figure that is given for the states at the Fermi level is the converged one, and not the mesh's. The phonons' own mesh wasn't refined. The phonons were calculated directly at none of the wavevectors that would double the primitive cell, so an instability there could be missed.", "The remaining notes are on the crystal's structure and ground state.", "The magnetic order is undecided, since the lowest states are too close to rank with confidence."]}, "run_times": {"this_property": ["r²SCAN single point, 2 runs (8 atoms): 3 s (64 k-points) and 17 s (800 k-points) on 4 vCPUs.", "r²SCAN relaxation (8 atoms, 400 k-points, 6 steps): 16 s on 4 vCPUs (Intel Xeon 6975P-C).", "r²SCAN DFPT electron–phonon coupling with its ground state, Boltzmann resistivity and Eliashberg equations (8 atoms, 243 k-points, 9-point q-mesh, 4,608-point fine k- and q-mesh): 54 min on 16 vCPUs (Intel Xeon).", "Together these used 14 vCPU-hours."]}}